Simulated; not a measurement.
{"formula": "Mg4AuIn2", "space_group": "I4/mmm", "property": "optical response and colour of a metal", "method": {"name": "r²SCAN", "program": "dft", "known_error": "In our tests on 21 metals, its reflectance near 633 nm missed the measured one by 4 percentage points in the median, but by 19 to 28 in copper, TiN and AuAl₂, and in an earlier test by 38 in VN."}, "notes": ["The spectrum is that of independent particles, without local fields or spin–orbit coupling. The free electrons' damping isn't calculated, but taken as 0.1 eV. The transitions between bands are smeared by 0.1 eV, and their lifetimes, which would smooth peaks and dips, are left out.", "A reflectance is a flat surface's at normal incidence, and the colour is that of its mirror reflection in daylight. They and ε are means over polarisations. The film is free-standing and has that mean ε, and the sunlight is AM1.5G. The sphere is far smaller than the wavelength, and a value for a range is a mean over photon energy. The dip is the lowest clear local minimum from 390 to 750 nm, and its place is only rough.", "The lowest plasmon is taken as the first energy at which ε₁ rises through zero with an ε₂ under 2, or under 5 if that zero is sharp. The strongest peak of energy loss can lie far higher. Over 8 eV ε₁ often grazes zero, so the plasmon can be many eV wide, and another zero could have counted. Its energy hasn't been tested against measurement."], "values": {"unscreened_plasma_energy_of_free_electrons_eV": 6.89, "least_unscreened_plasma_energy_over_polarisations_eV": 5.51, "polarisation_of_plasmon_and_onset": "across c", "lowest_plasmon_eV": 10.84, "interband_onset_eV": null, "reflectance_percent": {"450 nm": 74, "550 nm": 77, "633 nm": 81, "650 nm": 81}, "permittivity_at_633_nm": {"ε1": -24, "ε2": 18}, "dip_in_reflectance": {"wavelength_nm": 480, "reflectance_percent": 73}, "interband_ε2": {"0.5 eV": 90, "0.75 eV": 59, "1 eV": 45, "1.25 eV": 40, "1.5 eV": 33, "2 eV": 17, "3 eV": 8.3, "5 eV": 1.8}, "plasmonic_quality_−ε1/ε2_at_633_nm": 1.3, "colour_CIELAB": {"L*": 90, "a*": 2, "b*": 2, "C*": 3}, "sunlight_absorbed_by_an_opaque_piece_percent": 20, "daylight_through_a_10_nm_film_percent": 20, "width_of_hyperbolic_range_eV": 0.0, "absorption_of_a_small_sphere_in_water_um2_per_um3": {"400 to 700 nm": 9.9, "700 to 1350 nm": 2.2}, "mean_interband_ε2_from_800_to_2500_nm": 51}, "structure": {"cell": {"a": 4.58, "c": 14.794}, "sites": [["Mg", "8g", 0, 0.5, 0.1034], ["Au", "2a", 0, 0, 0], ["In", "4e", 0, 0, 0.2524]], "relaxed_in": "r²SCAN", "starting_structure": "a calculated one from the Alexandria database"}, "ground_state": {"method": "r²SCAN", "program": "dft", "energy_above_hull_meV_per_atom": 9, "magnetic_order": "none"}, "notes_on_the_results": {"notes": ["The free electrons' plasma energy is 6.89 eV (7.5 across c and 5.5 along c). The plasmon is given for light polarised across c, where the crystal conducts best. With the transitions between bands, the lowest plasmon lies at 10.84 eV, where that polarisation's ε₁ rises through zero and ε₂, with the free electrons' part, is 0.53.", "For light polarised across c, the ε₂ of the transitions between bands is already over 1 at 0.3 eV, the lowest energy that is looked at, so no onset is given. A clear window, in which it stays under 1 just above the plasmon, is looked for only where the plasmon lies under 5 eV.", "At 633 nm, depending on the polarisation, it reflects 82% across c and 78% along c, a contrast of 5 points by the unrounded values.", "The absorption of a small sphere of it in water has no strong, clear peak between 0.5 and 5 eV, but rises to 254 μm² per μm³ by 5 eV. The sphere's plasmon needs ε₁ near −3.5 and a small ε₂."]}, "run_times": {"this_property": ["r²SCAN single point with independent-particle optics (7 atoms, 400 k-points, 45 empty bands, k·p interpolation between the k-points): 8.2 min on 4 vCPUs (AMD EPYC)."]}}